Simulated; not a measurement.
{"formula": "CaB2O4", "space_group": "Pbcn", "property": "Seebeck coefficient against doping and temperature", "of": {"carriers": "holes"}, "method": {"name": "Boltzmann equation at a constant relaxation time, on r²SCAN's bands with spin–orbit coupling", "program": "The DFT code and BoltzTraP2 26.3.1", "known_error": "In our only tests with gaps over 1 eV in r²SCAN, on three oxides and TiCoSb, whose gaps reach 2.2 eV, it fell short of all 14 measured coefficients, typically by a third. Our checks add no k-points between the lines that a note describes, so a value can occasionally be off by several times what they show, above all where many bands cross near an edge, as in a supercell."}, "notes": ["Each mass is that of one parabolic band with as many holes and the same conductivity or Seebeck coefficient.", "The values without an axis are for grains of all orientations side by side.", "While one sign of carrier conducts, the coefficient depends on how the relaxation time changes with energy, and not on its length. The second set of values has scattering in proportion to the density of states, which in doped crystals missed measurements by more, nearly always falling short, and sometimes had the wrong sign.", "Doping only moves the Fermi level in the static crystal's bands, which is crude at 10²¹ per cm³. Phonon drag and polarons are left out, and whether the crystal can be so doped or so heated isn't calculated.", "The remaining notes are on the crystal's structure and ground state.", "A real form can lie above another if it is made at high pressure or temperature. DFT can also misrank two forms, as r²SCAN puts rutile above anatase, and hcp Co above bcc.", "The gap in r²SCAN is typically 20 to 30% too narrow, by our tests."], "caution": "Some of these results are doubtful; see the notes after them.", "values": {"net_doping_per_cm3": [1e+18, 1e+19, 1e+20, 1e+21], "seebeck_coefficient_microvolt_per_K": {"300 K": [678, 480, 284, 113], "600 K": [772, 574, 376, 189], "900 K": [825, 626, 428, 235]}, "seebeck_coefficient_with_scattering_by_density_of_states_microvolt_per_K": {"300 K": [621, 423, 227, 62], "600 K": [710, 512, 315, 127], "900 K": [767, 568, 371, 178]}, "seebeck_coefficient_by_axis_microvolt_per_K": {"a": {"300 K": [641, 442, 245, 62], "600 K": [754, 556, 360, 189], "900 K": [844, 645, 448, 264]}, "b": {"300 K": [696, 498, 302, 128], "600 K": [777, 579, 381, 188], "900 K": [817, 619, 421, 224]}, "c": {"300 K": [679, 481, 286, 115], "600 K": [774, 576, 379, 191], "900 K": [828, 630, 432, 239]}}, "conductivity_over_relaxation_time_1e18_per_ohm_m_s": {"300 K": [0.0095, 0.095, 0.92, 7.5], "600 K": [0.0065, 0.065, 0.64, 5.7], "900 K": [0.0047, 0.047, 0.47, 4.3]}, "conductivity_over_relaxation_time_by_axis_1e18_per_ohm_m_s": {"a": {"300 K": [0.0082, 0.082, 0.78, 4.5], "600 K": [0.0043, 0.043, 0.42, 3.3], "900 K": [0.0031, 0.031, 0.31, 2.8]}, "b": {"300 K": [0.016, 0.16, 1.6, 15], "600 K": [0.013, 0.12, 1.2, 11], "900 K": [0.009, 0.09, 0.9, 8.3]}, "c": {"300 K": [0.0038, 0.038, 0.37, 3.1], "600 K": [0.0027, 0.027, 0.26, 2.3], "900 K": [0.002, 0.02, 0.19, 1.8]}}, "fermi_level_below_the_valence_band_top_eV": {"300 K": [-0.14, -0.08, -0.02, 0.06], "600 K": [-0.35, -0.23, -0.11, 0.02], "900 K": [-0.59, -0.41, -0.23, -0.04]}, "conductivity_mass_in_electron_masses": {"300 K": [3.0, 3.0, 3.0, 3.8], "600 K": [4.3, 4.4, 4.4, 5.0], "900 K": [6.0, 6.0, 6.0, 6.5]}, "seebeck_mass_in_electron_masses": {"300 K": [4.2, 4.2, 4.2, 4.2], "600 K": [4.3, 4.3, 4.3, 4.3], "900 K": [4.3, 4.3, 4.3, 4.3]}, "highest_power_factor_over_relaxation_time_1e10_W_per_m_K2_s": {"300 K": 11, "600 K": 20, "900 K": 24}, "doping_at_that_power_factor_per_cm3": {"300 K": 5e+20, "600 K": 1e+21, "900 K": 1e+21}, "seebeck_coefficient_at_that_power_factor_microvolt_per_K": {"300 K": 159, "600 K": 189, "900 K": 235}, "gap_of_these_bands_eV": 5.96}, "structure": {"cell": {"a": 11.601, "b": 4.284, "c": 6.19}, "sites": [["Ca", "4c", 0, 0.2258, 0.25], ["B", "8d", 0.1924, 0.3287, 0.6263], ["O", "8d", 0.0864, 0.2278, 0.5906], ["O", "8d", 0.2079, 0.3482, 0.1493]], "relaxed_in": "r²SCAN", "starting_structure": "a measured one from the Crystallography Open Database"}, "ground_state": {"method": "r²SCAN", "program": "dft", "energy_above_hull_meV_per_atom": 22, "magnetic_order": "none"}, "notes_on_the_results": {"notes": ["The bands have a gap of 5.96 eV, against a gap of 5.97 eV without spin–orbit coupling.", "Within 0.3 eV of their top, the valence bands have maxima at the zone-boundary point k = (0, 0.5, 0) (one valley, shared by 2 bands), at the zone-boundary point k = (0, 0.5, 0.5) (one valley, shared by 2 bands, 0.14 eV lower), at a point near k = (0, 0, 0.25) (2 valleys, 0.14 eV lower), at the zone-boundary point k = (0, 0, 0.5) (one valley, 0.19 eV lower) and further off at other points. Here k is in the reciprocal axes of the conventional cell. Valleys with a barrier of under 15 meV between them count as one. Where two bands cross, the interpolation can make the crossing look like a valley.", "The sums count the calculated bands' states within 1.2 eV of the band edges, with BoltzTraP2's limit on the Fermi function's argument (fd._FD_XMAX) set to 60. For the second set, our script finds the mean squared velocity at each energy in bins of 0.005 meV, on up to eight randomly shifted k-meshes.", "BoltzTraP2 interpolated the bands from 567 k-points that symmetry leaves distinct, and misses further points near the edges by about 1 meV. The crystal's lattice planes lie up to 11.6 Å apart, so each k-point near a band edge was put on a line of 16 across the zone, at right angles to those planes. As a check, the sums were repeated with lines of half as many, and with a Fourier series that is smoother from one line to the next, each time with other random shifts. That changes the given tables of Seebeck coefficients and conductivities by 4% or less, with a coefficient's size taken as at least 86 μV/K and at most 500.", "The highest power factor is sought among the dopings of 10¹⁷ to 10²¹ per cm³ that give the coefficient the carriers' own sign, and leave the Fermi level within 0.5 eV of the gap. At 600 and 900 K it is still rising at one of those limits.", "The remaining notes are on the crystal's structure and ground state.", "The crystal lies 22 meV per atom above another structure of this formula, a measured one (COD 9009534) in space group Pccn."]}, "run_times": {"this_property": ["r²SCAN+SOC single point with band energies, 3 runs (28 atoms, 36 k-points): from 29 s (bands at 31 k-points) to 65 s (bands at 98 k-points) on 16 vCPUs (AMD EPYC), summing to 2.1 min.", "r²SCAN+SOC single point with band energies, 2 runs (28 atoms, 36 k-points, bands at 224 k-points): 4.0 to 6.2 min each on 16 vCPUs (Intel Xeon).", "BoltzTraP2, band interpolation and Boltzmann transport, 3 runs (28 atoms, 20 bands): from 41 s (307 irreducible k-points) to 53 s (567 irreducible k-points) on 4 vCPUs (AMD EPYC), summing to 2.4 min.", "BoltzTraP2, band interpolation and search for valleys (28 atoms, 20 bands, 125 irreducible k-points): 3 s on 4 vCPUs (AMD EPYC).", "Together these used 3.5 vCPU-hours."]}}